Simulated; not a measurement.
{"formula": "BaTiO3", "space_group": "P4mm", "property": "the elastic constants, and the bulk, shear and Young's moduli", "method": {"name": "small strains, starting from the crystal as relaxed in MS2", "program": "VASP 6.6.1", "run_in": "MS2", "as_run": ["VASP strained the relaxed crystal, in MS2."], "in_general": "The cell is strained slightly along each independent direction, its atoms are relaxed, and the elastic constants are read from the stresses, in the ground state's own method and magnetic order. The moduli are Hill's means for a dense polycrystal at 0 K. They say how a perfect crystal gives at first, and nothing of when it yields or breaks. Our DFT code, VASP or ABINIT gives the forces and stresses, and our own scripts fit the constants to them. Outside our DFT code they also relax the atoms, and they correct VASP's stress for its cutoff."}, "notes": ["VASP strained the relaxed crystal, in MS2."], "caution": "Some of these results are doubtful; see the notes after them.", "structure": {"cell": {"a": 3.971, "c": 4.07}, "sites": [["Ba", "1a", 0, 0, 0], ["Ti", "1b", 0.5, 0.5, 0.4834], ["O", "1b", 0.5, 0.5, 0.0312], ["O", "2c", 0.5, 0, 0.5187]], "relaxed_in": "MS2", "starting_structure": "a measured one from the Crystallography Open Database"}, "values": {"bulk_modulus_in_GPa": null, "shear_modulus_in_GPa": null, "Young's_modulus_in_GPa": null}, "notes_on_the_results": {"notes": ["Stiffness: no reliable result. Two cells with opposite strains lie on average 0.42 meV per atom lower than they would if their stress were linear in the strain, so the stresses give no reliable elastic constants. That happens where the atoms are about to shift off their places, and any strain of that kind tips them.", "A linear fit to the stresses all the same gives, in GPa, C₁₁ = 299, C₁₂ = 106, C₁₃ = 89.5, C₃₃ = 137, C₄₄ = 92.8, C₆₆ = 129 (atoms relaxed under strains of about 1%, x along a and y in the plane of a and b). Hill's mean of those gives a bulk modulus of 134 GPa and a shear modulus of 86.7 GPa. These numbers may be far off, and don't count as results."]}, "run_times": {"this_calculation": ["The learned potential PET-OMat, finite-difference Hessian to precondition DFT's relaxation, 5 runs (5 atoms): 9 to 12 s each on 4 vCPUs (AMD EPYC), summing to 57 s.", "VASP, MS2 relaxation in a fixed cell for the elastic constants, 2 runs (5 atoms, 250 k-points): 2.5 min (9 steps) and 3.7 min (8 steps) on 16 vCPUs.", "VASP, MS2 relaxation in a fixed cell for the elastic constants, 3 runs (5 atoms, 250 k-points): from 59 s (2 steps) to 2.3 min (4 steps) on 4 vCPUs (AMD EPYC), summing to 5.5 min.", "Together these used 2.1 vCPU-hours."]}}